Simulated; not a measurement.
{"formula": "Ba2Mg(BO3)2", "space_group": "R-3m", "property": "refractive index and optical absorption", "method": {"name": "r²SCAN by independent particles, moved to HSE06's gap, without excitons, local fields, phonons or spin–orbit coupling", "program": "dft", "known_error": "In our tests on 54 crystals with direct gaps over 1.2 eV, it missed the refractive index measured below the gap by 3% on average, while Abbe numbers were about a quarter too high, and absorption near the edge was often only half the measured."}, "notes": ["The onsets share the error of HSE06's gap. In our tests on 19 crystals other than halides to which it gave over 6 eV, HSE06 missed the measured gap, mostly an edge of absorption, by 0.65 eV on average, and was usually too narrow.", "The remaining notes are on the crystal's structure and ground state.", "The gap in r²SCAN is typically 20 to 30% too narrow, by our tests."], "structure": {"cell": {"a": 5.352, "c": 16.565}, "sites": [["Ba", "6c", 0, 0, 0.2238], ["Mg", "3a", 0, 0, 0], ["B", "6c", 0, 0, 0.4101], ["O", "18h", 0.1495, 0.8505, 0.5908]], "relaxed_in": "r²SCAN", "starting_structure": "a calculated one from the Open Quantum Materials Database"}, "values": {"refractive_index_at_long_wavelengths": 1.78, "electronic_permittivity": 3.18, "refractive_index_at_589_nm": 1.8, "refractive_index_at_589_nm_by_polarisation": {"across c": 1.83, "along c": 1.74}, "birefringence_at_long_wavelengths": 0.083, "birefringence_at_589_nm": 0.088, "abbe_number": 60, "onset_of_direct_absorption_at_1_per_μm_eV": 7.2, "onset_above_band_gap_eV": 0.6, "onset_of_direct_absorption_at_10_per_μm_eV": 7.43, "direct_absorption_at_589_nm_per_μm": 0, "efficiency_of_an_ideal_solar_cell_0.5_μm_thick_by_direct_absorption_percent": 0.0}, "ground_state": {"method": "r²SCAN", "program": "dft", "energy_above_hull_meV_per_atom": 0, "magnetic_order": "none"}, "notes_on_the_results": {"notes": ["Every transition is moved up by 0.99 eV, which makes the least direct gap 6.61 eV, as in HSE06. That is also its band gap.", "The transition across r²SCAN's least direct gap, at Γ, is forbidden or nearly so: its Kane energy 2|p|²/m is under 0.01 eV. The first transition at that point whose mean Kane energy is 1 eV or more lies 0.64 eV higher.", "Direct absorption that is under 1 per μm, but can still matter in a thick piece, begins at the least direct gap of 6.61 eV.", "Some polarisation reaches 1 per μm at 7.17 eV, and at 7.37 eV all of them do, a spread of 0.21 eV. By axis, it is first reached at 7.17 eV across c and 7.37 eV along c.", "Up to 14 eV, the mean ε₂, smoothed, has peaks of 4.1 at 9.1 eV and 4.2 at 10.1 eV.", "The remaining notes are on the crystal's structure and ground state.", "The crystal's relaxation began in space group C2/m with 11 atoms in the primitive cell, and ended within 0.03 Å of the higher symmetry of space group R-3m."]}, "run_times": {"this_property": ["HSE06 single point with band energies (11 atoms, 36 k-points, bands at 4 k-points): 11 s on 16 vCPUs (AMD EPYC).", "r²SCAN single point with independent-particle optics, 2 runs (11 atoms, 120 k-points): 10 s (1 k-point for the optics, 32 empty bands) and 10 min (44 empty bands) on 4 vCPUs (AMD EPYC).", "Together these used 45 vCPU-minutes."]}}